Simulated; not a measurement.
{"formula": "Tl2O", "space_group": "R-3m", "property": "spin–orbit splittings at the band edges", "method": {"name": "r²SCAN with spin–orbit coupling", "program": "dft", "known_error": "In our tests on 11 semiconductors with no atom heavier than tellurium, r²SCAN's split-off energies were typically 5% under the measured ones (in Carrier and Wei, arXiv:cond-mat/0403409), while its gaps are usually too narrow, and its spin splittings have had only one test against measurement (Sakano et al., arXiv:1205.3005)."}, "notes": ["The bands, and so the gap, were made self-consistent with spin–orbit coupling, with no atom moved.", "The crystal has an inversion, which with time reversal keeps every level twofold, so no band's spins are split.", "Coordinates of k are in the reciprocal axes of the conventional cell.", "The remaining notes are on the crystal's structure and ground state.", "With spin–orbit coupling a gap in r²SCAN+rVV10 is usually too narrow, so it needn't be nearer the real one than the gap without."], "caution": "The crystal's structure or ground state is in some doubt; see the notes after the results.", "values": {"r²SCAN_gap_without_the_coupling_eV": 0.83, "r²SCAN_gap_with_the_coupling_eV": 0.72, "valence_top_at": "near k = (0.04, 0.42, 0.92)", "conduction_bottom_at": "near k = (0.49, 0, 0.35)", "valence_spin_splitting_meV": 0, "valence_spin_splitting_coefficient_α_eV_Å": 0, "conduction_spin_splitting_meV": 0, "conduction_spin_splitting_coefficient_α_eV_Å": 0}, "structure": {"cell": {"a": 3.502, "c": 38.315}, "sites": [["Tl", "6c", 0, 0, 0.1225], ["Tl", "6c", 0, 0, 0.2897], ["O", "6c", 0, 0, 0.4165]], "relaxed_in": "r²SCAN+rVV10", "starting_structure": "a measured one from the Crystallography Open Database"}, "ground_state": {"method": "r²SCAN+rVV10", "program": "dft", "energy_above_hull_meV_per_atom": 0, "magnetic_order": "none"}, "notes_on_the_results": {"notes": ["Without the coupling, neither edge is a threefold level that lies clear of the other bands, so no split-off energy is given.", "The remaining notes are on the crystal's structure and ground state.", "At its size, the gap in r²SCAN+rVV10 is typically 20 to 40% too narrow, by our tests, and can be under half the real one."]}, "run_times": {"this_property": ["r²SCAN single point, 2 runs (6 atoms): 4 s (100 k-points) and 6 s (289 k-points) on 4 vCPUs (AMD EPYC).", "r²SCAN single point with band energies, 4 runs (6 atoms, 196 k-points): from 7 s (bands at 54 k-points) to 10 s (bands at 112 k-points) on 4 vCPUs (AMD EPYC), summing to 33 s.", "r²SCAN+SOC single point with band energies (6 atoms, 128 k-points, with a search for the band edges over many further k-points): 11 s on 16 vCPUs (AMD EPYC).", "Together these used 5.8 vCPU-minutes."]}}